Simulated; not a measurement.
{"formula": "Na3Li2Br3Cl2", "space_group": "I4/mmm", "property": "refractive index and optical absorption", "method": {"name": "r²SCAN+rVV10 by independent particles, moved to HSE06's gap, without excitons, local fields, phonons or spin–orbit coupling", "program": "dft", "known_error": "In our tests on 54 crystals with direct gaps over 1.2 eV, it missed the refractive index measured below the gap by 3% on average, while Abbe numbers were about a quarter too high, and absorption near the edge was often only half the measured."}, "notes": ["The onsets rest on HSE06's gap, which is too narrow in such halides, and leave out excitons, which lower a real edge and so take back part of that error. In our tests on five, that gap lay from 1.5 eV under the measured edge of absorption to 0.3 above it.", "The remaining notes are on the crystal's structure and ground state.", "The gap of a halide in r²SCAN+rVV10 is typically 25 to 35% too narrow, by our tests."], "caution": "Some of these results are doubtful; see the notes after them.", "values": {"refractive_index_at_long_wavelengths": 1.66, "electronic_permittivity": 2.74, "refractive_index_at_589_nm": 1.68, "birefringence_at_long_wavelengths": 0.006, "birefringence_at_589_nm": 0.005, "abbe_number": 39, "onset_of_direct_absorption_at_1_per_μm_eV": 5.56, "onset_above_band_gap_eV": 0.02, "onset_of_direct_absorption_at_10_per_μm_eV": 6.43, "direct_absorption_at_589_nm_per_μm": 0, "efficiency_of_an_ideal_solar_cell_0.5_μm_thick_by_direct_absorption_percent": 0.0}, "structure": {"cell": {"a": 4.218, "c": 26.703}, "sites": [["Na", "2a", 0, 0, 0], ["Na", "4e", 0, 0, 0.3928], ["Li", "4d", 0, 0.5, 0.25], ["Br", "2b", 0, 0, 0.5], ["Br", "4e", 0, 0, 0.1124], ["Cl", "4e", 0, 0, 0.288]], "relaxed_in": "r²SCAN+rVV10", "starting_structure": "a calculated one from the Alexandria database"}, "ground_state": {"method": "r²SCAN+rVV10", "program": "dft", "energy_above_hull_meV_per_atom": 50, "magnetic_order": "none"}, "notes_on_the_results": {"notes": ["Every transition is moved up by 0.55 eV, which makes the least direct gap 5.53 eV, as in HSE06. That is also its band gap.", "The transition across r²SCAN+rVV10's least direct gap, at Γ, is allowed: its Kane energy 2|p|²/m is 4.87 eV, as a mean over polarisations (7.3 across c and 0.00 along c). That is summed over the 2 transitions within about 0.03 eV of the lowest. Another strong transition lies only 0.09 eV higher, and isn't counted.", "Some polarisation reaches 1 per μm at 5.54 eV, and at 5.62 eV all of them do, a spread of 0.08 eV. By axis, it is first reached at 5.54 eV across c and 5.62 eV along c.", "Up to 13 eV, the mean ε₂, smoothed by 0.1 eV, has peaks of 3.1 at 8.1 eV, 3.6 at 9.3 eV, 4.7 at 10.1 eV and 4.0 at 11.8 eV.", "Spin–orbit coupling, which is left out, narrows the least direct gap by 0.17 eV, and may move the onsets by as much."]}, "run_times": {"this_property": ["HSE06 single point with band energies (10 atoms, 25 k-points, bands at 4 k-points): 11 s on 16 vCPUs (Intel Xeon).", "r²SCAN+rVV10 single point with independent-particle optics (10 atoms, 100 k-points, 50-point k-mesh for the optics, 79 bands, k·p interpolation between the k-points): 23 s on 4 vCPUs (Intel Xeon).", "r²SCAN+rVV10 single point with independent-particle optics (10 atoms, 100 k-points, 1 k-point for the optics, 26 empty bands): 12 s on 4 vCPUs (Intel Xeon).", "Together these used 5.3 vCPU-minutes."]}}